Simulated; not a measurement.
{"material": "amorphous SiO₂/largely crystalline HfO₂ with an oxide layer of 50% Ce and 50% Y", "family": "dipole layers between amorphous silica and largely crystalline hafnia", "design": {"dopant": "Y", "codopant": "Ce", "share": 50}, "added_cations_1e14_per_cm2": {"Ce": 3.63, "Y": 3.63}, "method": "Learned potentials made this structure. NEP89 quenched the two films, and PET-MAD relaxed them, and then, with every mass set to 25 u, melted the middle of the stack at 5000 K, held it at 3200 K for 4.5 ps, cooled it to 1400 K in 9 ps and then to 100 K, and relaxed it. r²SCAN at 500 eV (PAW, Γ point, dipole correction) then relaxed it for up to 12 steps, towards 0.12 eV/Å. Atoms tagged 0 stayed where the potentials put them, and those tagged 2 moved as one body. The undoped stacks' and crystalline oxides' values were calculated beforehand in the DFT code, with the same PAW files. A threshold shift is the vacuum step of a blank, which is the same stack with a layer of HfO₂, less this stack's.", "check_against_measurements": "This method missed its check: for six elements, differences between mean shifts were 0.32 V off, where 0.25 was allowed and predicting no change gives 0.44. That supports a large change's direction, and not its size. The other quantities are unchecked. No measured shift was compared for Ce. Measured with Y alone, in other stacks: −0.14 V for 0.1 nm of its oxide, and −0.22 V for 0.7 nm (Zheng et al., IEEE Transactions on Electron Devices, 2022).", "limits": "There is no silicon channel, gate metal or fixed charge, and the layer was put at the interface by hand. The potentials have no explicit long-range electrostatics. PET-MAD's energies favour large dipoles more than r²SCAN's do, so it probably exaggerates differences between layers. The slab's free faces can set its gap. The melt's height is fixed by an assumed volume for each oxide, which the added thickness mostly repeats.", "note": "This is one small glass. Its step scatters from glass to glass by 0.6 to 1.2 V, depending on the layer, so only the mean of many is a prediction. A state's shares are as the DFT code divides it among the atoms, and another division would give other shares.", "zero_of_the_shifts": "The blank only adds HfO₂ to HfO₂, which should shift nothing, yet its vacuum step lies 0.26 ± 0.05 V from that of the stack with no layer, for an unknown cause. So the zero of these shifts is unsure by about that much, and those from the blank were mostly more negative than the measured ones.", "threshold_shift_of_all_cells_V": {"mean": -0.413, "standard_error": 0.062, "cells": 125, "mean_from_the_stack_with_no_layer": -0.145}, "r2SCAN": {"vacuum_step_hafnia_less_silica_eV": -0.724, "slab_gap_eV": 1.357, "highest_filled_state_shares": {"O": 0.93, "Si": 0.0, "Hf": 0.03, "Y": 0.01, "Ce": 0.02}, "lowest_empty_state_shares": {"O": 0.03, "Si": 0.0, "Hf": 0.0, "Y": 0.0, "Ce": 0.97}, "threshold_shift_V": -0.972, "largest_force_left_eV_per_angstrom": 0.098, "dopants": {"Ce": {"effective_coordination_number": 4.29, "oxygen_bond_angstrom": 2.205, "share_of_its_oxygens_on_Si": 0.06, "share_of_its_oxygens_on_Hf": 0.69}, "Y": {"effective_coordination_number": 5.57, "oxygen_bond_angstrom": 2.289, "share_of_its_oxygens_on_Si": 0.04, "share_of_its_oxygens_on_Hf": 0.83}}, "Si_O_Si_bridges": 48, "oxygens_on_one_Si": 1, "O_O_bonds": 0}, "structure_from_the_learned_potentials": {"cell_angstrom": [10.5, 10.5, 29.0], "elements": "O O O O O Si Si O O O O O O O Si O O Si O O O Si Si Si Si O O Si O O O Si O Si O O O O O O O Si O O O Si O Si O O Si Si O O Si O Si O O Si Si O O O Si O Si O O Si O Si O O O O Hf Hf O Hf Hf O O O O O O O O Hf O O Hf Hf O Hf O Hf Hf O O O Hf O Hf Hf O Hf O Hf O O O O Hf O Hf Hf O Hf O Hf O Hf O O O O O O O O O O O O O O O Hf Hf Hf O O O O O O Y Ce O O O Y O O Ce O Y O Ce O Y O Ce O", "tags": "0001000011000001111000010111010011111001001001101011111011010011100111102112122122111112222121222111112112221121221212221112111222121122212121121111111111111111111111", "positions_angstrom": [[8.595, 2.858, 5.026], [7.49, 2.323, 7.337], [4.572, 2.184, 7.621], [1.157, 5.032, 14.463], [8.938, 7.068, 8.278], [7.246, 3.088, 5.928], [4.482, 1.883, 6.032], [7.182, 4.684, 6.21], [6.53, 5.488, 17.26], [4.96, 0.096, 9.118], [0.291, 10.341, 7.691], [3.583, 8.041, 5.575], [9.866, 8.601, 5.985], [5.073, 6.066, 6.139], [10.054, 2.414, 5.629], [10.107, 4.766, 11.445], [1.896, 5.727, 11.907], [4.852, 1.721, 9.138], [3.737, 2.108, 10.253], [5.875, 2.416, 5.348], [7.478, 7.368, 6.176], [3.532, 6.531, 6.179], [8.811, 2.454, 8.259], [4.546, 7.885, 11.582], [6.568, 6.095, 6.713], [8.915, 3.72, 9.233], [2.6, 10.04, 10.22], [3.885, 2.202, 11.905], [2.935, 6.519, 7.699], [3.373, 4.974, 9.818], [10.207, 0.818, 5.291], [3.209, 9.513, 6.162], [3.649, 3.797, 12.229], [9.904, 8.777, 11.559], [1.569, 7.679, 10.413], [0.764, 9.501, 12.16], [9.012, 1.143, 9.179], [2.65, 5.409, 5.365], [6.499, 6.269, 8.334], [6.254, 2.287, 9.718], [4.184, 0.282, 5.787], [2.167, 3.931, 5.906], [0.903, 5.576, 9.325], [8.343, 9.506, 7.804], [10.048, 2.59, 7.239], [7.677, 6.786, 9.342], [5.496, 1.968, 12.234], [9.527, 10.202, 8.701], [7.857, 5.649, 10.48], [0.786, 3.398, 5.203], [3.365, 5.147, 11.434], [2.03, 8.961, 11.261], [9.842, 9.356, 10.042], [4.385, 8.21, 9.991], [0.731, 6.214, 10.809], [2.064, 4.099, 7.54], [3.776, 9.52, 9.218], [3.201, 8.511, 12.353], [1.741, 9.798, 5.567], [8.696, 4.258, 10.746], [8.673, 8.107, 7.009], [3.147, 9.31, 7.765], [10.035, 7.127, 11.578], [5.852, 8.621, 12.18], [7.173, 9.194, 11.412], [3.262, 2.797, 5.501], [2.335, 5.307, 8.611], [7.315, 8.188, 10.12], [7.144, 0.294, 11.173], [6.769, 1.894, 11.218], [8.517, 9.028, 12.332], [0.245, 10.005, 6.101], [3.944, 2.784, 23.907], [5.436, 2.512, 20.323], [9.518, 1.157, 18.868], [1.502, 2.783, 23.967], [0.864, 0.932, 19.648], [2.651, 4.532, 23.542], [9.152, 8.032, 21.953], [2.504, 2.195, 17.149], [0.063, 6.282, 22.443], [9.192, 9.787, 23.903], [5.306, 6.337, 20.326], [9.582, 5.91, 15.706], [10.264, 8.291, 17.954], [5.373, 9.997, 20.303], [1.462, 6.828, 16.553], [9.192, 2.787, 23.906], [6.75, 2.784, 23.96], [2.65, 1.032, 23.541], [6.431, 1.035, 22.142], [7.793, 9.309, 19.698], [7.897, 4.534, 23.534], [5.925, 8.14, 16.062], [1.502, 9.781, 23.966], [0.065, 2.784, 22.437], [9.154, 1.041, 21.949], [6.454, 5.014, 19.23], [4.111, 1.086, 19.73], [0.218, 7.605, 14.102], [2.497, 2.353, 19.362], [8.304, 4.951, 13.697], [2.651, 8.031, 23.543], [9.376, 4.077, 17.502], [0.663, 4.773, 16.508], [5.313, 6.285, 22.433], [6.427, 4.535, 22.143], [7.898, 8.033, 23.535], [8.012, 2.185, 15.441], [4.657, 4.928, 16.515], [3.904, 1.035, 21.955], [2.603, 10.137, 19.598], [6.751, 6.285, 23.958], [3.944, 9.787, 23.912], [9.366, 8.051, 19.753], [3.902, 8.038, 21.956], [6.112, 8.187, 19.689], [7.9, 1.035, 23.532], [1.179, 1.033, 22.151], [0.066, 9.782, 22.436], [10.284, 6.237, 20.289], [9.721, 4.376, 19.537], [10.244, 10.041, 15.474], [5.313, 2.784, 22.434], [0.125, 2.817, 20.381], [2.501, 9.06, 15.51], [7.685, 6.719, 19.428], [1.177, 4.535, 22.156], [1.504, 6.282, 23.974], [3.947, 6.285, 23.91], [0.064, 9.656, 20.349], [6.752, 9.785, 23.961], [4.365, 1.397, 17.779], [4.551, 4.536, 18.549], [9.149, 4.54, 21.95], [3.9, 4.538, 21.953], [9.192, 6.284, 23.914], [7.885, 8.077, 15.95], [1.179, 8.029, 22.154], [9.847, 8.038, 15.936], [5.313, 9.785, 22.437], [10.037, 5.737, 13.539], [7.816, 3.63, 19.616], [6.429, 8.035, 22.144], [5.259, 8.295, 17.924], [4.47, 6.292, 11.847], [5.62, 3.563, 15.595], [7.223, 0.999, 17.678], [2.37, 7.011, 14.613], [2.81, 4.997, 19.775], [1.269, 0.589, 17.655], [4.559, 6.659, 15.419], [2.791, 4.179, 16.62], [7.525, 1.179, 19.802], [7.929, 3.01, 11.521], [1.09, 4.656, 18.574], [9.351, 1.303, 16.737], [5.58, 9.817, 15.307], [7.834, 4.371, 15.704], [2.683, 7.012, 19.175], [2.172, 8.609, 18.011], [2.9, 1.23, 12.703], [5.805, 1.333, 16.045], [3.222, 1.378, 15.477], [1.839, 0.232, 14.489], [0.7, 2.673, 16.156]]}, "structure_after_r2SCAN": {"cell_angstrom": [10.5, 10.5, 29.0], "elements": "O O O O O Si Si O O O O O O O Si O O Si O O O Si Si Si Si O O Si O O O Si O Si O O O O O O O Si O O O Si O Si O O Si Si O O Si O Si O O Si Si O O O Si O Si O O Si O Si O O O O Hf Hf O Hf Hf O O O O O O O O Hf O O Hf Hf O Hf O Hf Hf O O O Hf O Hf Hf O Hf O Hf O O O O Hf O Hf Hf O Hf O Hf O Hf O O O O O O O O O O O O O O O Hf Hf Hf O O O O O O Y Ce O O O Y O O Ce O Y O Ce O Y O Ce O", "tags": "0001000011000001111000010111010011111001001001101011111011010011100111102112122122111112222121222111112112221121221212221112111222121122212121121111111111111111111111", "positions_angstrom": [[8.595, 2.858, 5.026], [7.49, 2.323, 7.337], [4.572, 2.184, 7.621], [1.239, 5.063, 14.334], [8.938, 7.068, 8.278], [7.246, 3.088, 5.928], [4.482, 1.883, 6.032], [7.182, 4.684, 6.21], [6.636, 5.547, 17.123], [4.992, 0.083, 9.103], [0.291, 10.341, 7.691], [3.583, 8.041, 5.575], [9.866, 8.601, 5.985], [5.073, 6.066, 6.139], [10.054, 2.414, 5.629], [10.135, 4.774, 11.374], [1.888, 5.757, 11.85], [4.884, 1.709, 9.121], [3.762, 2.123, 10.213], [5.875, 2.416, 5.348], [7.478, 7.368, 6.176], [3.532, 6.531, 6.179], [8.811, 2.454, 8.259], [4.546, 7.881, 11.565], [6.568, 6.095, 6.713], [8.894, 3.734, 9.214], [2.628, 10.058, 10.204], [3.897, 2.217, 11.856], [2.935, 6.519, 7.699], [3.375, 4.975, 9.808], [10.207, 0.818, 5.291], [3.209, 9.513, 6.162], [3.622, 3.798, 12.205], [9.905, 8.784, 11.545], [1.564, 7.706, 10.372], [0.764, 9.534, 12.109], [9.013, 1.144, 9.177], [2.65, 5.409, 5.365], [6.499, 6.269, 8.334], [6.284, 2.274, 9.704], [4.184, 0.282, 5.787], [2.167, 3.931, 5.906], [0.891, 5.602, 9.272], [8.343, 9.506, 7.804], [10.048, 2.59, 7.239], [7.676, 6.788, 9.34], [5.501, 1.997, 12.209], [9.527, 10.202, 8.701], [7.855, 5.651, 10.475], [0.786, 3.398, 5.203], [3.355, 5.154, 11.418], [2.029, 8.981, 11.225], [9.828, 9.357, 10.033], [4.392, 8.199, 9.976], [0.73, 6.241, 10.747], [2.064, 4.099, 7.54], [3.797, 9.519, 9.207], [3.191, 8.51, 12.323], [1.741, 9.798, 5.567], [8.698, 4.265, 10.734], [8.673, 8.107, 7.009], [3.147, 9.31, 7.765], [10.024, 7.133, 11.507], [5.848, 8.609, 12.176], [7.173, 9.19, 11.413], [3.262, 2.797, 5.501], [2.335, 5.307, 8.611], [7.309, 8.189, 10.118], [7.144, 0.291, 11.187], [6.787, 1.895, 11.209], [8.521, 9.015, 12.328], [0.245, 10.005, 6.101], [4.072, 2.893, 23.722], [5.56, 2.623, 20.131], [9.639, 1.262, 18.72], [1.63, 2.892, 23.782], [0.971, 1.035, 19.485], [2.78, 4.642, 23.357], [9.28, 8.142, 21.768], [2.64, 2.267, 16.99], [0.191, 6.391, 22.258], [9.321, 9.897, 23.718], [5.42, 6.443, 20.146], [9.663, 5.95, 15.564], [10.363, 8.411, 17.778], [5.512, 10.104, 20.105], [1.489, 6.891, 16.396], [9.32, 2.896, 23.721], [6.879, 2.894, 23.775], [2.779, 1.142, 23.356], [6.56, 1.144, 21.957], [7.936, 9.399, 19.529], [8.026, 4.644, 23.349], [6.04, 8.196, 15.876], [1.63, 9.89, 23.781], [0.193, 2.894, 22.252], [9.282, 1.15, 21.764], [6.562, 5.084, 19.098], [4.252, 1.185, 19.555], [0.311, 7.647, 13.949], [2.617, 2.421, 19.17], [8.352, 5.014, 13.56], [2.779, 8.141, 23.358], [9.497, 4.1, 17.334], [0.757, 4.806, 16.356], [5.441, 6.394, 22.248], [6.556, 4.644, 21.958], [8.026, 8.143, 23.35], [8.112, 2.24, 15.26], [4.768, 5.004, 16.386], [4.032, 1.144, 21.77], [2.747, 10.214, 19.386], [6.88, 6.394, 23.774], [4.073, 9.896, 23.728], [9.489, 8.142, 19.592], [4.031, 8.148, 21.771], [6.257, 8.28, 19.522], [8.029, 1.144, 23.348], [1.308, 1.143, 21.966], [0.195, 9.892, 22.251], [10.451, 6.345, 20.107], [9.827, 4.474, 19.384], [10.361, 10.088, 15.316], [5.442, 2.894, 22.249], [0.265, 2.935, 20.199], [2.584, 9.097, 15.448], [7.822, 6.777, 19.281], [1.306, 4.644, 21.971], [1.632, 6.391, 23.789], [4.075, 6.394, 23.725], [0.214, 9.742, 20.157], [6.88, 9.895, 23.776], [4.494, 1.477, 17.602], [4.646, 4.61, 18.416], [9.277, 4.65, 21.766], [4.028, 4.648, 21.768], [9.321, 6.393, 23.73], [7.997, 8.124, 15.768], [1.308, 8.138, 21.969], [9.955, 8.07, 15.786], [5.441, 9.895, 22.252], [10.101, 5.773, 13.434], [7.942, 3.71, 19.45], [6.557, 8.145, 21.959], [5.458, 8.391, 17.744], [4.459, 6.291, 11.86], [5.703, 3.63, 15.459], [7.345, 1.084, 17.513], [2.456, 7.049, 14.488], [2.919, 5.134, 19.611], [1.381, 0.661, 17.476], [4.624, 6.73, 15.298], [2.898, 4.249, 16.467], [7.644, 1.256, 19.65], [7.957, 3.0, 11.509], [1.202, 4.745, 18.414], [9.446, 1.37, 16.588], [5.697, 9.88, 15.139], [7.91, 4.42, 15.567], [2.87, 7.076, 18.88], [2.236, 8.753, 17.808], [2.901, 1.224, 12.608], [5.936, 1.396, 15.868], [3.328, 1.412, 15.325], [1.878, 0.295, 14.407], [0.828, 2.7, 15.976]]}, "run_times": ["melt and quench of 2 cells with the learned potential PET-MAD, 64 runs (166 atoms): 2,122 to 6,489 s each on 4 vCPUs (AMD EPYC, Intel Xeon).", "r²SCAN relaxation, 128 runs (166 atoms): 437 to 18,633 s each on 16 vCPUs (AMD EPYC, Intel Xeon).", "HSE06 single point, 4 runs (166 atoms): 492 to 839 s each on 16 vCPUs (AMD EPYC)."]}